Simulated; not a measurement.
{"formula": "La3Pt2Cu4", "space_group": "C2/m", "property": "optical response and colour of a metal", "method": {"name": "r²SCAN", "program": "dft", "known_error": "In our tests on 21 metals, its reflectance near 633 nm missed the measured one by 4 percentage points in the median, but by 19 to 28 in copper, TiN and AuAl₂, and in an earlier test by 38 in VN."}, "notes": ["The spectrum is that of independent particles, without local fields or spin–orbit coupling. The free electrons' damping isn't calculated, but taken as 0.1 eV. The transitions between bands are smeared by 0.1 eV, and their lifetimes, which would smooth peaks and dips, are left out.", "A reflectance is a flat surface's at normal incidence, and the colour is that of its mirror reflection in daylight. They and ε are means over polarisations. The film is free-standing and has that mean ε, and the sunlight is AM1.5G. The sphere is far smaller than the wavelength, and a value for a range is a mean over photon energy. The dip is the lowest clear local minimum from 390 to 750 nm, and its place is only rough.", "r²SCAN puts the filled d bands of Cu too high, so any transitions from them begin too low, in a true metal by some tenths of an eV. r²SCAN misplaces the f levels of La, so the transitions from or to them are unreliable.", "The lowest plasmon is taken as the first energy at which ε₁ rises through zero with an ε₂ under 2, or under 5 if that zero is sharp. The strongest peak of energy loss can lie far higher. Over 8 eV ε₁ often grazes zero, so the plasmon can be many eV wide, and another zero could have counted. Its energy hasn't been tested against measurement."], "structure": {"cell": {"a": 11.011, "b": 4.258, "c": 8.583, "beta": 108.15}, "sites": [["La", "2a", 0, 0, 0], ["La", "4i", 0.3273, 0, 0.339], ["Pt", "4i", 0.388, 0, 0.7275], ["Cu", "4i", 0.0443, 0, 0.3883], ["Cu", "4i", 0.2742, 0, 0.9475]], "relaxed_in": "r²SCAN", "starting_structure": "a calculated one from the Alexandria database"}, "values": {"unscreened_plasma_energy_of_free_electrons_eV": 3.93, "least_unscreened_plasma_energy_over_polarisations_eV": 3.47, "polarisation_of_plasmon_and_onset": "in the direction in which the crystal conducts best", "lowest_plasmon_eV": 11.54, "interband_onset_eV": null, "reflectance_percent": {"450 nm": 49, "550 nm": 43, "633 nm": 42, "650 nm": 45}, "permittivity_at_633_nm": {"ε1": -0.3, "ε2": 9.7}, "dip_in_reflectance": {"wavelength_nm": 600, "reflectance_percent": 40}, "interband_ε2": {"0.5 eV": 53, "0.75 eV": 42, "1 eV": 36, "1.25 eV": 27, "1.5 eV": 18, "2 eV": 9.8, "3 eV": 13, "5 eV": 6.4}, "plasmonic_quality_−ε1/ε2_at_633_nm": 0.03, "colour_CIELAB": {"L*": 72, "a*": -1, "b*": -6, "C*": 6}, "sunlight_absorbed_by_an_opaque_piece_percent": 42, "daylight_through_a_10_nm_film_percent": 34, "width_of_hyperbolic_range_eV": 0.0, "absorption_of_a_small_sphere_in_water_um2_per_um3": {"400 to 700 nm": 18, "700 to 1350 nm": 6.5}, "mean_interband_ε2_from_800_to_2500_nm": 34}, "ground_state": {"method": "r²SCAN", "program": "dft", "energy_above_hull_meV_per_atom": 37, "magnetic_order": "none"}, "notes_on_the_results": {"notes": ["The free electrons' plasma energy is 3.93 eV (4.2 along b, 4.1 at 33° from c and 3.5 at 51° from a). The plasmon is given for light polarised in the direction in which the crystal conducts best. That polarisation's ε₁ first rises through zero at 1.99 eV, but with an ε₂ of 11 that is too damped to count as a plasmon. The lowest zero that is sharp, or has little loss, is the plasmon at 11.54 eV.", "Up to 8 eV, the mean ε₂ of the transitions between bands has a local peak of 15 at 2.4 eV. For light polarised in the direction in which the crystal conducts best, the ε₂ of the transitions between bands is already over 1 at 0.3 eV, the lowest energy that is looked at, so no onset is given. A clear window, in which it stays under 1 just above the plasmon, is looked for only where the plasmon lies under 5 eV.", "At 633 nm, by axis, ε is −1.0 + 11i along b, −0.55 + 10i at 3° from c and 0.66 + 8.3i nearly perpendicular to the bc plane. Depending on the polarisation, the reflectance runs from 37 to 46%, a contrast of 8 points by the unrounded values.", "Between 0.5 and 5 eV, a small sphere of it in water absorbs with its most prominent peak at 1.88 eV, where its cross-section for each volume is 20 μm² per μm³ and ε is −1.5 + 8.5i for the polarisation that absorbs most. By 5 eV that cross-section has risen further, to 81. The sphere's plasmon needs ε₁ near −3.5 and a small ε₂.", "From 2.36 eV to 3.83 eV, ε₁ is negative for one polarisation and positive for another, and that is the widest of several such stretches. But to count as hyperbolic it has to be larger in size than ε₂ in both, and no such range is 0.05 eV wide. Within that stretch it comes nearest at 2.91 eV, where ε is −4.1 + 14i along b and 4.2 + 14i at 47° from a."]}, "run_times": {"this_property": ["r²SCAN single point with independent-particle optics (9 atoms, 375 k-points, 176 bands, k·p interpolation between the k-points): 77 s on 16 vCPUs (AMD EPYC)."]}}